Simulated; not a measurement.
{"property": "adsorption energy", "adsorbate": "NH2", "adsorbate_name": "amino radical", "adsorbate_formula": "H2N", "surface": "bare RuAl(110)", "series": ["Adsorption of NHx on bare RuAl(110), changing the number of H", "Adsorption of the radicals CH3, NH2, OH and F on bare RuAl(110), changing the element", "Adsorption of NH2 on bare silicides and aluminides, changing the compound"], "definition": "The energy of the slab with one adsorbate, less those of the relaxed clean slab and the free adsorbate, so that a negative one means binding. It has no zero-point, thermal or spin–orbit term.", "method": "Plane-wave PAW DFT, with a dipole correction and Gaussian smearing of 0.2 eV, extrapolated to none. r²SCAN+rVV10 relaxed the slabs at a cutoff of 570 eV with a shifted 2×2 mesh, and their energies are single points with a Γ-centred 3×3 mesh. rev-vdW-DF2, vdW-DF2 and RPBE each relaxed the lowest structure and its references again, with no search of its own (so a looser form may be lower in it) and with the slab scaled to its own lattice, at 510 eV (570 for vdW-DF2). The free adsorbate is in a box, at Γ with 0.01 eV of smearing. The DFT code's cutoffs are the middle of a smooth edge, and its single points have its search for lower electronic states. The slab's runs have no spin, though r²SCAN+rVV10 would lower the clean one's free energy at this smearing by 0.04 eV by making it magnetic, which is probably an artefact.", "slab": "The slab was cut from the bulk crystal, with 4 atomic layers. The lowest 2 are held at the bulk's places. Its cell has 32 Ru and 32 Al, and one adsorbate on one side, which is 1.00 per nm².", "search": "The learned potential PET-MAD with D3 and another learned potential proposed poses from 208 starts and 24 further moves. DFT took a few steps in 10 trials, and went on to relax 2. The search was for the whole molecule, and didn't look for its reactions, whose products may lie much lower. Starts were put in contact, so a barrier may lie between the gas and a structure here.", "known_errors": "Against 21 measured energies of atoms, CH₃, CO and NO on late transition metals, most at a higher coverage than ours, r²SCAN+rVV10 failed our check. It missed them by 0.55 eV on average (23% of their mean), always binding too strongly, and changes between like cases by 0.14 eV (38%). The other methods' errors in the energies were 20% in rev-vdW-DF2, 8% in vdW-DF2 and 8% in RPBE. For CO and NO alone r²SCAN+rVV10's error was 51%, and it put CO on another site on 4 of 5 metals where it is measured on top. Against the RPA on its own structures, on Cu, Ru, Mo and TiN, r²SCAN+rVV10 bound molecules more strongly by 0.42 eV on average (44%, in 38 cases), and atoms and radicals by 0.45 eV (12%, in 17). rev-vdW-DF2 did so by 21% and 13%. In 70 random cases, two searches that were at least as thorough as this one differed by over 0.05 eV in five (by up to 1.2 eV, or about 50%), and in a sixth only one of them found a minimum with the molecule whole. So a lower structure is missed in a few per cent or more. In 25 cases, 1.3 to 2 times the area moved the energy by 0.02 eV on average (1%), and 0.19 at most. On ten metallic faces two more held layers moved CO's and O's energies by 0.06 eV on average (2%), and by 0.13 at most.", "adsorption_energy_eV": {"r²SCAN+rVV10": -3.21, "rev-vdW-DF2": -3.23, "vdW-DF2": -2.61, "RPBE": -2.63}, "agreement": "The 4 functionals agree on the sign. They span 0.62 eV, or 19% of r²SCAN+rVV10's value.", "in_r²SCAN+rVV10": {"geometry": {"about": "A bond here is a distance within 0.4 Å of the sum of two covalent radii, or 0.3 Å with H.", "binding": "Its N is bonded to 2 Ru of the surface.", "bonds_to_the_surface": {"adsorbate N (which had bonds to 2 H) to surface Ru": {"ang": [2.09, 2.09], "bond_index_ICOBI": [0.49, 0.49]}}, "height_of_its_lowest_N_over_the_outermost_Al_and_Ru_ang": 1.68, "its_most_changed_bonds_free_and_adsorbed_ang": {"N–H": [[1.026, 1.015], [1.026, 1.015]]}, "angles_free_and_adsorbed_deg": {"at its bonded N": [[102.8], [106.7]]}, "largest_move_in_the_slab_but_for_H_ang": {"Ru": 0.18}, "shortest_distance_to_its_periodic_images_ang": 9.02}, "parts_of_the_energy_eV": {"straining_the_slab": 0.3, "straining_the_adsorbate": 0.02, "joining_the_two_in_those_shapes": -3.53}, "rVV10's_term_within_the_whole_eV": -0.14, "bader_charges_e": {"net_on_the_adsorbate's_atoms": -0.38, "at_its_closest_bonds_before_and_after": {"adsorbate N (which had bonds to 2 H)": [-0.67, -1.14], "surface Ru": [-1.84, -1.33]}}, "dipole_of_the_free_adsorbate_debye": 1.77, "work_function_clean_and_covered_eV": [4.82, 4.42], "d_band_centre_of_the_clean_site_from_the_fermi_level_eV": {"Ru": -0.92}, "moments_muB": {"free_adsorbate": 1.0, "clean_slab": 0.0, "slab_with_the_adsorbate": 0.0, "of_which_on_the_adsorbate_by_hirshfeld": 0.0}, "vibrations": {"about": "Harmonic and unscaled. The slab is fixed. Modes against the surface are rough, and those under 100 cm⁻¹ aren't listed.", "free_per_cm": [3455, 3361, 1531], "adsorbed_per_cm": [3521, 3446, 1583, 733, 717, 658, 467, 359, 156], "change_of_zero_point_energy_on_adsorption_eV": 0.2}, "other_relaxed_structures": [{"binding": "Its N is bonded to 1 Al and 1 Ru of the surface.", "closest_bonds": ["adsorbate N (which had bonds to 2 H) to surface Ru, 2.16 Å", "adsorbate N (which had bonds to 2 H) to surface Al, 1.93 Å"], "energy_from_the_same_zero_eV": -2.99}], "structure": {"about": "In Å, from the slab's nearest atom, with z along the outward normal.", "cell_ang": [[11.907, 0.0, 0.0], [-5.954, 8.42, 0.0], [0.0, 0.0, 23.0]], "adsorbate": ["N 1.44 0.00 1.52", "H 1.43 -0.82 2.12", "H 1.44 0.81 2.12"], "nearest_atoms_of_the_slab": ["Ru 0.00 0.00 0.00", "Ru 2.88 0.00 0.00", "Al 1.44 -2.20 -0.26", "Al 1.43 2.19 -0.26", "Al 1.44 0.00 -2.20", "Al -1.51 -2.10 -0.17", "Al 4.38 2.10 -0.17", "Al 4.38 -2.10 -0.17", "Al -1.51 2.10 -0.17", "Ru -0.06 -4.23 -0.17"]}}, "as_the_other_functionals_relaxed_it": {"rev-vdW-DF2": {"lattice_longer_by_percent": 0.5, "bond_from_its_N_to_Ru_ang": 2.11}, "vdW-DF2": {"lattice_longer_by_percent": 2.7, "bond_from_its_N_to_Ru_ang": 2.17}, "RPBE": {"lattice_longer_by_percent": 1.5, "bond_from_its_N_to_Ru_ang": 2.12}}, "orbital_levels_from_the_vacuum_eV": {"about": "An empty level within 1.2 eV of the vacuum is left out.", "r²SCAN+rVV10": {"free_adsorbate": {"highest_filled": -7.51, "lowest_empty": -3.56}}}, "runs_below": "They are those on the slab with its adsorbate, and any that ran out of memory. The references' had like inputs, and are left out with their warnings. The first steps were stopped after six on purpose, which the DFT code can call a failure.", "run_times": ["relaxations with a learned potential, and not DFT (67 atoms): 13 s on one shared H100.", "search for poses with the learned potential PET-MAD-S 1.6.0 and D3 (67 atoms): 284 s on 16 vCPUs (AMD EPYC).", "r²SCAN+rVV10 first steps from several poses in the DFT code, 3 runs (67 atoms): 171 to 322 s each on 8 vCPUs (AMD EPYC).", "r²SCAN+rVV10 relaxation (67 atoms): 151 s on 8 vCPUs (Intel Xeon).", "r²SCAN+rVV10 forces at displaced structures, for vibrations, in the DFT code (67 atoms): 477 s on 8 vCPUs (AMD EPYC).", "r²SCAN+rVV10 single point, 2 runs (67 atoms): 221 to 313 s each on 8 vCPUs (AMD EPYC).", "rev-vdW-DF2 relaxation (67 atoms): 53 s on 8 vCPUs (AMD EPYC).", "rev-vdW-DF2 single point (67 atoms): 75 s on 8 vCPUs (AMD EPYC).", "vdW-DF2 relaxation (67 atoms): 185 s on 8 vCPUs (Intel Xeon).", "vdW-DF2 single point (67 atoms): 52 s on 8 vCPUs (AMD EPYC).", "RPBE relaxation (67 atoms): 53 s on 8 vCPUs (Intel Xeon).", "RPBE single point (67 atoms): 72 s on 8 vCPUs (AMD EPYC)."]}